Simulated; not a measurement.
{"formula": "Hf3Al3C", "space_group": "Fd-3m", "property": "orbital make-up of the electronic states", "method": {"name": "r²SCAN, with Löwdin's projections of the states", "program": "our DFT code", "known_error": "In our tests on 61 crystals, our DFT code and VASP agreed within 0.05 eV on a centre and 1 point on a share nine times in ten, but another choice of orbitals often changes a share by 10 to 60% of itself, and typically moves a centre by 0.1 eV, or by 0.3 for an early metal's d and 0.7 for a metal's p."}, "notes": ["Our DFT code projects the states on free atoms' orbitals, made orthogonal by Löwdin's method, and our own script averages over energy, so counts and shares are approximate.", "A shell's centre is the mean energy of the middle 80% of its filled states, over all its element's atoms, and its marks are the means around their 10% and 90% points. Its count includes its share of the bonds, so a formally empty shell has one too.", "Energies are from the Fermi level, and states are counted down to −17 eV. A shell may have gaps between its marks, so its centre is a mean and needn't be a level. Weight in a distant band can pull a mark far out, and the centre too.", "Densities of states are of both spins, and are converged to about 5%, except beside narrow peaks and in dips. Those at the Fermi level are averaged over about 0.1 eV, so beside a steep edge they take in its tail.", "The rest of the states lies in shells that aren't named, such as most elements' outer s, or in no orbital, as between the atoms. Most metals' empty p shells aren't projected on, so their neighbours' counts and shares take in part of that weight.", "These states are calculated without spin–orbit coupling, which would split Hf 5d."], "values": {"filled_shells": {"Hf 5d": {"electrons_per_atom": 3.1, "centre_eV": -2.29, "lower_mark_eV": null, "upper_mark_eV": -0.2}, "Al 3p": {"electrons_per_atom": 2.3, "centre_eV": -3.6, "lower_mark_eV": null, "upper_mark_eV": -0.8}, "C 2p": {"electrons_per_atom": 3.3, "centre_eV": -3.26, "lower_mark_eV": -5.1, "upper_mark_eV": -1.7}}, "states_at_the_fermi_level_per_eV_per_atom": 0.66, "mean_states_per_eV_per_atom_in_ranges_from_the_fermi_level": {"−1.5 to 0 eV": 0.5, "−0.3 to 0 eV": 0.79, "0 to 0.3 eV": 0.37, "0 to 1.5 eV": 0.39}, "shares_at_the_fermi_level_percent": {"Hf 5d": 69, "Al 3p": 18, "C 2p": 4, "the rest": 9}, "states_at_the_fermi_level_per_eV_per_atom_of_its_element": {"Hf 5d": 1.06, "Al 3p": 0.27, "C 2p": 0.18}}, "structure": {"origin_choice": 2, "cell": {"a": 12.241}, "sites": [["Hf", "48f", 0.4406, 0.125, 0.125], ["Al", "16c", 0, 0, 0], ["Al", "32e", 0.2105, 0.2105, 0.2105], ["C", "16d", 0.5, 0.5, 0.5]], "relaxed_in": "r²SCAN", "starting_structure": "a calculated one from the Alexandria database"}, "ground_state": {"method": "r²SCAN", "program": "our DFT code", "energy_above_hull_meV_per_atom": 84, "magnetic_order": "none"}, "notes_on_the_results": {"notes": ["Part of Hf 5d lies far down, among the s bands, which pull its lower mark down to −6.6 eV, so that isn't given as a value.", "Part of Al 3p lies far down, among the s bands, which pull its lower mark down to −7.7 eV, so that isn't given as a value.", "Within 1.5 eV of the Fermi level the density of states, per eV and atom and averaged over about 0.1 eV, is highest (0.84) at −0.10 eV. It stays above half of that from −0.97 to +0.08 eV. Within 1.5 eV of the Fermi level it is lowest (0.14) at −1.30 eV."]}, "run_times": {"this_property": ["Our DFT code, r²SCAN single point with density of states (28 atoms, 5×5×5 k-mesh, 10×10×10 k-mesh for the density of states): 27 s on 16 vCPUs (AMD EPYC)."]}}